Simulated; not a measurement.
{"formula": "BaCeBS4", "space_group": "P2_1/m", "property": "magnetic ground state among collinear orders", "method": {"name": "r²SCAN", "program": "dft", "known_error": "On compounds of Ce, Yb and the actinides in our tests, it told rightly whether a magnet has a net moment or is an antiferromagnet in 29 of 41, and gave moments to 30 of 43 that have no magnetic order. Its competing phases and elements may have used any of our builds. Put on one zero, their energies agreed within 0.13 meV per atom in nine of ten, but about one magnetic run in fifty ended in another state."}, "notes": ["The moments are spins alone, and a site's is that within a sphere whose radius is about 0.4 of its atom's shortest bond.", "r²SCAN leaves the 4f electron of trivalent Ce at the Fermi level, which can make an insulator a metal. A partly filled 4f shell has several states in r²SCAN, and a calculation can end in one that is up to 0.1 eV per atom above the lowest.", "The moment on Ce is the spin alone, without the orbital moment, which opposes the spin and is usually larger."], "caution": "Some of these results are doubtful; see the notes after them.", "values": {"magnetic_order": "antiferromagnetic", "kind_of_order_is_decided_in_this_method": true, "net_moment_μB_per_formula_unit": 0.0, "site_moments_μB": {"Ce": [0.99, -0.99]}, "list_of_orders": [{"order": "the ground state's order (spins opposed in half of the Ce–Ce pairs at 4.14 Å, half at 4.94 Å, all at 6.13 Å, all at 6.45 Å and half at 8.08 Å)", "energy_meV_per_magnetic_atom": -4.2}, {"order": "spins opposed in half of the Ce–Ce pairs at 4.14 Å, half at 4.94 Å, none at 6.13 Å, all at 6.45 Å and half at 8.08 Å", "energy_meV_per_magnetic_atom": -4.0}, {"order": "spins opposed in none of the Ce–Ce pairs at 4.14 Å, all at 4.94 Å, all at 6.13 Å, none at 6.45 Å and none at 8.08 Å", "energy_meV_per_magnetic_atom": 0.0}, {"order": "spins opposed in none of the Ce–Ce pairs at 4.14 Å, all at 4.94 Å, all at 6.13 Å, none at 6.45 Å and all at 8.08 Å", "energy_meV_per_magnetic_atom": 0.0}, {"order": "parallel spins", "energy_meV_per_magnetic_atom": 0}]}, "structure": {"cell": {"a": 6.126, "b": 6.461, "c": 8.583, "beta": 108.95}, "sites": [["Ba", "2e", 0.2047, 0.25, 0.4214], ["Ce", "2e", 0.2779, 0.25, 0.9534], ["B", "2e", 0.6984, 0.25, 0.802], ["S", "2e", 0.8634, 0.25, 0.0411], ["S", "2e", 0.8941, 0.25, 0.6622], ["S", "4f", 0.5017, 0.0088, 0.756]], "relaxed_in": "r²SCAN", "starting_structure": "a calculated one from the Alexandria database"}, "ground_state": {"method": "r²SCAN", "program": "dft", "energy_above_hull_meV_per_atom": 3}, "notes_on_the_results": {"notes": ["By their coarse meshes of k-points, the list's energies can be several meV off.", "Spins are opposed in half of the Ce–Ce pairs at 4.13 Å and in half at 4.94 Å. The spins form alternating (110) layers, 4.3 Å apart. The pairs that S bridges at over 140° are Ce–S–Ce at 6.13 Å (154°) and 6.46 Å (149°), all opposed.", "This is the lowest state found from 11 collinear starts. The list's distances and energies, per Ce, are from rougher runs with fewer k-points, on the structure relaxed from parallel spins. With the two compared states relaxed and with the full k-points, this state lies 4.6 meV per Ce below parallel spins. The list leaves out further states, from 0.0 up.", "In its magnetic order, a distortion strains the crystal by up to 0.4% and shifts atoms by up to 0.03 Å, which is averaged out in the structure that is given. Before that averaging, Ce has 9 S at 2.82 to 3.42 Å.", "Beside the open 4f shell of trivalent Ce, the gap in r²SCAN usually opens at the 4f levels, and one of this size was typically a third of HSE06's in our tests."]}}